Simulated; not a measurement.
{"material": "amorphous Ta₁O₂.₁₄N₀.₂₄ on InAlAs₂", "family": "amorphous insulators on silicon, germanium and other cubic channels", "design": {"channel": "InAlAs2", "host": "Ta", "guest": "Ta", "share": 0.5, "nitrogen": 0.1}, "what": "one periodic stack of amorphous Ta₁O₂.₁₄N₀.₂₄ and InAlAs₂(001), with two interfaces", "formula": "Al24In24Ta41As40N11O98", "method": "A stack is periodic, with two abrupt interfaces on InAlAs₂(001), and has no native oxide, interlayer, hydrogen or fixed charge. Both of the channel's faces end in Al and In. The insulator has just enough extra anions to take the electrons of the faces' cut bonds. The channel is an unstrained, ordered cell of eight atoms, and not a random alloy. The insulator was melted and quenched between the faces by the learned potential PET-MAD, with every mass set to 25 u, under restraints that keep the channel whole, its back bonds free of anions, the anions apart and the film unpolarised. Then r²SCAN relaxed it for up to about eight steps at one k-point, with the channel's inner planes held, and lined up the two sides by the potentials at their atoms. The insulator's edges are medians over 6 cells of the glass alone, which PET-MAD quenched and r²SCAN relaxed. They are from PBE0 with 1/ε∞ of exact exchange, in one snapshot of PET-MAD's zero-point and 300 K vibrations. The channel's edges are HSE06's at r²SCAN's lattice, with the valence edge raised as spin–orbit coupling raises r²SCAN's. The code is our DFT code, but for the channel's lattice and spin–orbit shift and the glass's ε∞, which are VASP's.", "check_against_measurements": {"summary": "This method failed its check, against internal photoemission from one group on 12 channels and photoemission from seven groups on silicon. Between channels, a change in the insulator's conduction edge over the channel's valence edge was 0.68 eV off (root mean square), where 0.5 was allowed and predicting no change gives 0.70. A change of insulator was 0.69 eV off for electrons, against 0.64, and 0.87 for holes, against 0.92. Without silica, both were about twice as far off as predicting no change. Against internal photoemission, the conduction edges of insulators other than silica lay 0.5 eV too low on silicon, on average, and 0.5 eV too high on germanium. Barriers for holes were 0.7 eV too high on average, and Al₂O₃'s and HfO₂'s on silicon 0.9 to 2.3 eV too high. Nine of the alloy channels weren't compared, SiGe among them. The channel's gap, which the barrier for electrons subtracts, is unchecked, as are the density, the permittivity and the bonds.", "properties": {}}, "caveats": ["The potential feels no long-range field, and it sets where the ions near the interface end up, and so the interface's dipole. Melting eight pairs again in r²SCAN moved their mean barriers by up to 0.7 eV, and the standard errors leave that out.", "A stack has a gap if r²SCAN gives it over 0.3 eV at its one k-point. The others are averaged in, and the mean is unsound if they are the majority.", "By our own rule, a cell is partly crystallised if its cations' strongest Bragg peak is over half a perfect crystal's. Glassy ones have 0.15 to 0.4 of it, and some lie between.", "The hybrid's gaps of these glasses can miss those of real films by about 2 eV either way. Silica's is 9.9 eV against a measured 8.9 (Afanas'ev and Stesmans, 2000)."], "this_stack": {"electron_barrier_ev": 0.853, "hole_barrier_ev": 2.568, "r2scan_gap_at_one_k_point_ev": 1.537}, "mean_of_all_stacks": {"electron_barrier_ev": 0.76, "hole_barrier_ev": 2.661, "percent_with_a_gap": 100.0}, "partly_crystallised": false, "strongest_bragg_peak_of_the_cations": 0.299, "mean_atom_of_the_channel_faces": {"bonds_to_insulator_anions": 2.188, "bonds_to_insulator_cations": 0.312, "bonds_along_the_face": 0.0, "share_with_under_four_bonds": 0.0}, "largest_force_left_ev_angstrom": 0.05, "quench_ps": 13.8, "structure_from_learned_potential": {"lattice_angstrom": [[11.771, 0.0, 0.0], [0.0, 11.771, 0.0], [0.0, 0.0, 33.852]], "sites_fractional": [["Al", 0.9993, 0.0142, 0.442], ["In", 0.236, 0.2377, 0.432], ["Al", 0.0026, 0.5468, 0.4652], ["In", 0.225, 0.742, 0.4393], ["Al", 0.5207, 0.0117, 0.4382], ["In", 0.7375, 0.2571, 0.4257], ["Al", 0.5053, 0.5696, 0.436], ["In", 0.7454, 0.7362, 0.4206], ["As", 0.108, 0.3823, 0.394], ["As", 0.391, 0.1261, 0.3915], ["As", 0.1052, 0.882, 0.3939], ["As", 0.3752, 0.6492, 0.3884], ["As", 0.5996, 0.4003, 0.3945], ["As", 0.8953, 0.1361, 0.391], ["As", 0.6124, 0.8823, 0.3868], ["As", 0.9045, 0.6098, 0.3958], ["Al", 0.0101, 0.2585, 0.3476], ["In", 0.2492, 0.9994, 0.3496], ["Al", 0.0024, 0.7493, 0.3497], ["In", 0.2496, 0.4969, 0.35], ["Al", 0.4986, 0.2562, 0.3488], ["In", 0.7569, 0.0076, 0.3477], ["Al", 0.5002, 0.7551, 0.3455], ["In", 0.7544, 0.5016, 0.3494], ["As", 0.1142, 0.125, 0.3043], ["As", 0.3858, 0.375, 0.3043], ["As", 0.1142, 0.625, 0.3043], ["As", 0.3858, 0.875, 0.3043], ["As", 0.6142, 0.125, 0.3043], ["As", 0.8858, 0.375, 0.3043], ["As", 0.6142, 0.625, 0.3043], ["As", 0.8858, 0.875, 0.3043], ["Al", 0.0, 0.0, 0.2608], ["In", 0.25, 0.25, 0.2608], ["Al", 0.0, 0.5, 0.2608], ["In", 0.25, 0.75, 0.2608], ["Al", 0.5, 0.0, 0.2608], ["In", 0.75, 0.25, 0.2608], ["Al", 0.5, 0.5, 0.2608], ["In", 0.75, 0.75, 0.2608], ["As", 0.1142, 0.375, 0.2173], ["As", 0.3858, 0.125, 0.2173], ["As", 0.1142, 0.875, 0.2173], ["As", 0.3858, 0.625, 0.2173], ["As", 0.6142, 0.375, 0.2173], ["As", 0.8858, 0.125, 0.2173], ["As", 0.6142, 0.875, 0.2173], ["As", 0.8858, 0.625, 0.2173], ["Al", 0.0, 0.25, 0.1739], ["In", 0.25, 0.0, 0.1739], ["Al", 0.0, 0.75, 0.1739], ["In", 0.25, 0.5, 0.1739], ["Al", 0.5, 0.25, 0.1739], ["In", 0.75, 0.0, 0.1739], ["Al", 0.5, 0.75, 0.1739], ["In", 0.75, 0.5, 0.1739], ["As", 0.1142, 0.125, 0.1304], ["As", 0.3858, 0.375, 0.1304], ["As", 0.1142, 0.625, 0.1304], ["As", 0.3858, 0.875, 0.1304], ["As", 0.6142, 0.125, 0.1304], ["As", 0.8858, 0.375, 0.1304], ["As", 0.6142, 0.625, 0.1304], ["As", 0.8858, 0.875, 0.1304], ["Al", 0.9963, 0.0019, 0.0877], ["In", 0.2436, 0.2562, 0.0878], ["Al", 0.9953, 0.5041, 0.0898], ["In", 0.2534, 0.7463, 0.0862], ["Al", 0.4988, 0.9983, 0.0884], ["In", 0.7553, 0.2446, 0.0892], ["Al", 0.4967, 0.5054, 0.0876], ["In", 0.7463, 0.7522, 0.0854], ["As", 0.103, 0.3815, 0.0475], ["As", 0.3837, 0.1274, 0.0483], ["As", 0.1071, 0.872, 0.047], ["As", 0.3869, 0.6219, 0.04], ["As", 0.6211, 0.3797, 0.0509], ["As", 0.8826, 0.1218, 0.0428], ["As", 0.6015, 0.8717, 0.0423], ["As", 0.8864, 0.6228, 0.0447], ["Al", 0.9798, 0.2725, 0.0032], ["In", 0.2503, 0.9936, 0.0098], ["Al", 0.0248, 0.7242, 0.0024], ["In", 0.2232, 0.5132, 0.0031], ["Al", 0.5215, 0.2423, 0.0121], ["In", 0.7194, 0.0199, 0.0038], ["Al", 0.4688, 0.771, 0.9947], ["In", 0.7697, 0.4764, 0.0051], ["O", 0.6581, 0.5148, 0.9597], ["N", 0.6093, 0.6662, 0.4599], ["O", 0.3909, 0.2543, 0.8995], ["O", 0.7698, 0.4933, 0.7164], ["O", 0.4428, 0.4755, 0.9171], ["O", 0.9397, 0.9317, 0.8816], ["O", 0.0836, 0.1001, 0.873], ["O", 0.0831, 0.2066, 0.9746], ["O", 0.4872, 0.1516, 0.7551], ["O", 0.221, 0.5043, 0.5261], ["Ta", 0.7403, 0.3402, 0.7179], ["Ta", 0.5965, 0.5582, 0.8239], ["O", 0.0381, 0.9172, 0.4843], ["O", 0.108, 0.6542, 0.6893], ["O", 0.2713, 0.3202, 0.4889], ["O", 0.5847, 0.6809, 0.7899], ["O", 0.619, 0.9154, 0.76], ["O", 0.4848, 0.0265, 0.8174], ["Ta", 0.636, 0.296, 0.5332], ["Ta", 0.4174, 0.9281, 0.653], ["Ta", 0.3422, 0.9545, 0.927], ["O", 0.9641, 0.0081, 0.9528], ["O", 0.7417, 0.9438, 0.9484], ["O", 0.4745, 0.0725, 0.6369], ["O", 0.8604, 0.7526, 0.6413], ["O", 0.1627, 0.3169, 0.8798], ["O", 0.7722, 0.92, 0.698], ["O", 0.5073, 0.3361, 0.508], ["Ta", 0.7251, 0.8153, 0.661], ["O", 0.2128, 0.4115, 0.6416], ["O", 0.1915, 0.661, 0.7676], ["Ta", 0.1093, 0.5667, 0.7342], ["Ta", 0.4031, 0.9204, 0.5131], ["O", 0.9216, 0.5927, 0.8383], ["O", 0.6848, 0.6845, 0.6898], ["Ta", 0.5618, 0.5744, 0.923], ["O", 0.0956, 0.6033, 0.6032], ["O", 0.0426, 0.3741, 0.8135], ["O", 0.8046, 0.7951, 0.4862], ["O", 0.4689, 0.5519, 0.545], ["N", 0.2127, 0.025, 0.9476], ["O", 0.4277, 0.9787, 0.7082], ["O", 0.6352, 0.1105, 0.443], ["O", 0.9994, 0.0057, 0.5493], ["O", 0.8957, 0.5732, 0.5015], ["O", 0.8829, 0.5051, 0.9253], ["Ta", 0.4532, 0.6778, 0.5842], ["Ta", 0.8723, 0.8793, 0.9304], ["O", 0.7865, 0.7563, 0.7559], ["O", 0.1846, 0.4363, 0.7196], ["Ta", 0.7087, 0.057, 0.4919], ["N", 0.9512, 0.2293, 0.9115], ["N", 0.1535, 0.8619, 0.7266], ["O", 0.4796, 0.6482, 0.865], ["O", 0.9271, 0.0108, 0.7442], ["O", 0.1129, 0.1041, 0.4618], ["O", 0.6536, 0.2908, 0.6725], ["O", 0.7387, 0.2398, 0.4914], ["O", 0.2591, 0.9419, 0.654], ["O", 0.6696, 0.8751, 0.6126], ["Ta", 0.9023, 0.8927, 0.5195], ["Ta", 0.833, 0.5956, 0.8835], ["O", 0.6198, 0.3284, 0.7531], ["N", 0.9583, 0.1509, 0.8145], ["O", 0.7314, 0.4212, 0.5463], ["Ta", 0.0161, 0.2648, 0.8558], ["O", 0.3763, 0.8799, 0.9809], ["N", 0.8686, 0.3731, 0.8593], ["O", 0.4083, 0.5111, 0.4682], ["O", 0.3825, 0.2404, 0.8171], ["O", 0.3265, 0.0173, 0.8749], ["O", 0.2405, 0.4071, 0.9534], ["O", 0.6305, 0.1323, 0.538], ["N", 0.6738, 0.5601, 0.8776], ["O", 0.1224, 0.1973, 0.533], ["O", 0.8569, 0.2293, 0.7097], ["Ta", 0.8383, 0.3403, 0.9159], ["Ta", 0.8055, 0.563, 0.5453], ["Ta", 0.2107, 0.4815, 0.5909], ["O", 0.5194, 0.7056, 0.9517], ["O", 0.6754, 0.1163, 0.6162], ["Ta", 0.4704, 0.3047, 0.7739], ["O", 0.0782, 0.8146, 0.6351], ["O", 0.315, 0.7966, 0.9097], ["O", 0.8222, 0.7435, 0.9021], ["Ta", 0.784, 0.9198, 0.7567], ["O", 0.2582, 0.9808, 0.5342], ["N", 0.5408, 0.6268, 0.6273], ["Ta", 0.1912, 0.8057, 0.677], ["O", 0.8381, 0.3274, 0.7724], ["O", 0.8596, 0.0209, 0.4735], ["N", 0.5978, 0.9279, 0.4828], ["O", 0.1073, 0.9149, 0.8098], ["O", 0.5692, 0.1588, 0.8758], ["O", 0.5702, 0.295, 0.5875], ["O", 0.8706, 0.346, 0.9783], ["O", 0.2656, 0.7478, 0.8294], ["O", 0.4223, 0.2956, 0.6596], ["O", 0.4092, 0.0302, 0.4741], ["O", 0.5466, 0.5817, 0.7262], ["O", 0.312, 0.6148, 0.5962], ["Ta", 0.1218, 0.0455, 0.5168], ["Ta", 0.3188, 0.4026, 0.6835], ["O", 0.5015, 0.4339, 0.8111], ["O", 0.6896, 0.2819, 0.923], ["Ta", 0.6418, 0.0008, 0.5793], ["Ta", 0.2911, 0.3886, 0.9042], ["Ta", 0.8791, 0.1549, 0.7611], ["O", 0.7415, 0.0917, 0.77], ["O", 0.3717, 0.3555, 0.7373], ["Ta", 0.5006, 0.6666, 0.679], ["N", 0.7331, 0.5241, 0.7951], ["O", 0.7007, 0.6798, 0.5459], ["Ta", 0.694, 0.6221, 0.7474], ["Ta", 0.6381, 0.7695, 0.5006], ["O", 0.9731, 0.5346, 0.7602], ["O", 0.4952, 0.9813, 0.5595], ["O", 0.327, 0.3817, 0.5711], ["O", 0.1304, 0.6446, 0.984], ["O", 0.4683, 0.0549, 0.9358], ["Ta", 0.4794, 0.9906, 0.7601], ["Ta", 0.3788, 0.4474, 0.5174], ["O", 0.2578, 0.5382, 0.8797], ["O", 0.3824, 0.5392, 0.6799], ["O", 0.5488, 0.8302, 0.6738], ["N", 0.7622, 0.9594, 0.5416], ["O", 0.9348, 0.791, 0.9696], ["Ta", 0.9854, 0.7135, 0.6061], ["O", 0.3284, 0.8092, 0.4848], ["O", 0.3511, 0.8961, 0.776], ["O", 0.8799, 0.5795, 0.5919], ["Ta", 0.554, 0.2209, 0.6356], ["O", 0.615, 0.153, 0.9844], ["Ta", 0.1334, 0.3563, 0.5182], ["Ta", 0.8985, 0.4499, 0.8052], ["Ta", 0.5432, 0.2033, 0.9317], ["O", 0.0829, 0.3973, 0.5696], ["O", 0.0271, 0.4038, 0.4825], ["Ta", 0.4278, 0.1282, 0.8536], ["Ta", 0.2092, 0.8273, 0.7772], ["Ta", 0.3259, 0.6811, 0.8719], ["O", 0.9516, 0.7783, 0.5562], ["O", 0.5014, 0.7757, 0.5347], ["O", 0.858, 0.9206, 0.809], ["O", 0.4184, 0.8261, 0.6081], ["O", 0.468, 0.2981, 0.9681], ["O", 0.112, 0.6375, 0.464], ["Ta", 0.0671, 0.1066, 0.9318], ["O", 0.3496, 0.7549, 0.6817], ["Ta", 0.985, 0.9932, 0.8327]]}, "structure_after_r2scan": {"lattice_angstrom": [[11.771, 0.0, 0.0], [0.0, 11.771, 0.0], [0.0, 0.0, 33.852]], "sites_fractional": [["Al", 0.9962, 0.0145, 0.4401], ["In", 0.236, 0.2342, 0.4298], ["Al", 0.0031, 0.5469, 0.4615], ["In", 0.2267, 0.7432, 0.4369], ["Al", 0.5203, 0.0089, 0.4365], ["In", 0.7359, 0.2559, 0.4248], ["Al", 0.509, 0.5687, 0.4338], ["In", 0.7482, 0.741, 0.4202], ["As", 0.1075, 0.3808, 0.3937], ["As", 0.3921, 0.1258, 0.3902], ["As", 0.1042, 0.8823, 0.3928], ["As", 0.3756, 0.6491, 0.3873], ["As", 0.6, 0.3988, 0.3933], ["As", 0.8938, 0.1382, 0.3902], ["As", 0.6128, 0.8817, 0.3856], ["As", 0.9033, 0.6119, 0.3946], ["Al", 0.0108, 0.259, 0.3469], ["In", 0.2492, 0.9995, 0.349], ["Al", 0.0022, 0.7499, 0.3489], ["In", 0.2492, 0.4961, 0.35], ["Al", 0.499, 0.2559, 0.3478], ["In", 0.7573, 0.0081, 0.3473], ["Al", 0.5007, 0.7545, 0.3448], ["In", 0.7542, 0.5017, 0.3489], ["As", 0.1142, 0.125, 0.3043], ["As", 0.3858, 0.375, 0.3043], ["As", 0.1142, 0.625, 0.3043], ["As", 0.3858, 0.875, 0.3043], ["As", 0.6142, 0.125, 0.3043], ["As", 0.8858, 0.375, 0.3043], ["As", 0.6142, 0.625, 0.3043], ["As", 0.8858, 0.875, 0.3043], ["Al", 0.0, 0.0, 0.2608], ["In", 0.25, 0.25, 0.2608], ["Al", 0.0, 0.5, 0.2608], ["In", 0.25, 0.75, 0.2608], ["Al", 0.5, 0.0, 0.2608], ["In", 0.75, 0.25, 0.2608], ["Al", 0.5, 0.5, 0.2608], ["In", 0.75, 0.75, 0.2608], ["As", 0.1142, 0.375, 0.2173], ["As", 0.3858, 0.125, 0.2173], ["As", 0.1142, 0.875, 0.2173], ["As", 0.3858, 0.625, 0.2173], ["As", 0.6142, 0.375, 0.2173], ["As", 0.8858, 0.125, 0.2173], ["As", 0.6142, 0.875, 0.2173], ["As", 0.8858, 0.625, 0.2173], ["Al", 0.0, 0.25, 0.1739], ["In", 0.25, 0.0, 0.1739], ["Al", 0.0, 0.75, 0.1739], ["In", 0.25, 0.5, 0.1739], ["Al", 0.5, 0.25, 0.1739], ["In", 0.75, 0.0, 0.1739], ["Al", 0.5, 0.75, 0.1739], ["In", 0.75, 0.5, 0.1739], ["As", 0.1142, 0.125, 0.1304], ["As", 0.3858, 0.375, 0.1304], ["As", 0.1142, 0.625, 0.1304], ["As", 0.3858, 0.875, 0.1304], ["As", 0.6142, 0.125, 0.1304], ["As", 0.8858, 0.375, 0.1304], ["As", 0.6142, 0.625, 0.1304], ["As", 0.8858, 0.875, 0.1304], ["Al", 0.0003, 0.9978, 0.0872], ["In", 0.2486, 0.2512, 0.0878], ["Al", 0.9991, 0.4998, 0.0891], ["In", 0.2566, 0.7432, 0.0864], ["Al", 0.5024, 0.9946, 0.0875], ["In", 0.7575, 0.2417, 0.0889], ["Al", 0.5005, 0.5012, 0.0871], ["In", 0.7502, 0.7481, 0.0857], ["As", 0.1059, 0.374, 0.0464], ["As", 0.3879, 0.1236, 0.0462], ["As", 0.1104, 0.8659, 0.0453], ["As", 0.3888, 0.6169, 0.039], ["As", 0.6231, 0.3741, 0.0483], ["As", 0.8845, 0.1162, 0.0417], ["As", 0.6051, 0.8636, 0.0409], ["As", 0.8897, 0.6184, 0.0436], ["Al", 0.9845, 0.263, 0.0021], ["In", 0.2574, 0.9849, 0.0084], ["Al", 0.0294, 0.7168, 0.0008], ["In", 0.2241, 0.508, 0.0021], ["Al", 0.5275, 0.234, 0.0091], ["In", 0.7267, 0.0078, 0.0018], ["Al", 0.4751, 0.7598, 0.9931], ["In", 0.7761, 0.4687, 0.0037], ["O", 0.6691, 0.4999, 0.9557], ["N", 0.6101, 0.6669, 0.4581], ["O", 0.3989, 0.2413, 0.8965], ["O", 0.7772, 0.4848, 0.7138], ["O", 0.4537, 0.4624, 0.9135], ["O", 0.9538, 0.917, 0.8794], ["O", 0.0931, 0.0908, 0.8715], ["O", 0.0878, 0.1973, 0.9734], ["O", 0.5006, 0.1382, 0.7533], ["O", 0.225, 0.5037, 0.524], ["Ta", 0.7511, 0.3315, 0.7178], ["Ta", 0.6073, 0.5462, 0.8219], ["O", 0.0339, 0.9167, 0.4818], ["O", 0.1167, 0.6397, 0.6864], ["O", 0.2713, 0.32, 0.4861], ["O", 0.5957, 0.6693, 0.7878], ["O", 0.633, 0.9067, 0.7578], ["O", 0.4878, 0.0126, 0.8154], ["Ta", 0.6357, 0.2952, 0.5332], ["Ta", 0.4246, 0.9196, 0.6525], ["Ta", 0.3486, 0.9412, 0.9254], ["O", 0.9719, 0.9987, 0.9504], ["O", 0.748, 0.9361, 0.9448], ["O", 0.4876, 0.0599, 0.6346], ["O", 0.8655, 0.7456, 0.639], ["O", 0.1721, 0.3057, 0.8783], ["O", 0.7812, 0.9126, 0.6953], ["O", 0.5064, 0.33, 0.5076], ["Ta", 0.7314, 0.8075, 0.6591], ["O", 0.2201, 0.4047, 0.64], ["O", 0.2076, 0.6462, 0.7637], ["Ta", 0.1201, 0.5533, 0.7318], ["Ta", 0.4037, 0.9212, 0.5105], ["O", 0.9331, 0.5837, 0.8356], ["O", 0.6916, 0.6751, 0.6875], ["Ta", 0.571, 0.5632, 0.9206], ["O", 0.1044, 0.6035, 0.5976], ["O", 0.0527, 0.3604, 0.8106], ["O", 0.8051, 0.7986, 0.4825], ["O", 0.4723, 0.5492, 0.5417], ["N", 0.2196, 0.0145, 0.9457], ["O", 0.4345, 0.9704, 0.7071], ["O", 0.6348, 0.1075, 0.4415], ["O", 0.9952, 0.0071, 0.5463], ["O", 0.8948, 0.5746, 0.4974], ["O", 0.8929, 0.4948, 0.9232], ["Ta", 0.459, 0.6724, 0.5821], ["Ta", 0.8795, 0.87, 0.9284], ["O", 0.7976, 0.7477, 0.7526], ["O", 0.1946, 0.4216, 0.7176], ["Ta", 0.7074, 0.0593, 0.4909], ["N", 0.9593, 0.2186, 0.909], ["N", 0.1637, 0.8481, 0.7252], ["O", 0.4882, 0.6357, 0.8624], ["O", 0.939, 0.0034, 0.7393], ["O", 0.1124, 0.1019, 0.4592], ["O", 0.6605, 0.2826, 0.6723], ["O", 0.7356, 0.2374, 0.4899], ["O", 0.2658, 0.9299, 0.6527], ["O", 0.6749, 0.8728, 0.6116], ["Ta", 0.901, 0.8922, 0.5179], ["Ta", 0.8449, 0.5849, 0.8813], ["O", 0.6317, 0.3133, 0.7529], ["N", 0.9719, 0.1392, 0.8122], ["O", 0.7311, 0.4228, 0.5418], ["Ta", 0.0271, 0.2541, 0.8542], ["O", 0.383, 0.8691, 0.9787], ["N", 0.8809, 0.3659, 0.8575], ["O", 0.4127, 0.5038, 0.4646], ["O", 0.3897, 0.2233, 0.8145], ["O", 0.331, 0.002, 0.8728], ["O", 0.2504, 0.3978, 0.9527], ["O", 0.6331, 0.1308, 0.5378], ["N", 0.6853, 0.5503, 0.8752], ["O", 0.1201, 0.1981, 0.5296], ["O", 0.8679, 0.2223, 0.7077], ["Ta", 0.8474, 0.3301, 0.9149], ["Ta", 0.8087, 0.5627, 0.5422], ["Ta", 0.2169, 0.4751, 0.5898], ["O", 0.5266, 0.6922, 0.95], ["O", 0.6835, 0.1134, 0.6137], ["Ta", 0.481, 0.291, 0.7729], ["O", 0.0831, 0.8067, 0.6341], ["O", 0.3214, 0.7838, 0.9074], ["O", 0.8338, 0.7329, 0.8994], ["Ta", 0.7994, 0.9118, 0.7541], ["O", 0.257, 0.9807, 0.5308], ["N", 0.5515, 0.6216, 0.6241], ["Ta", 0.1985, 0.7928, 0.6752], ["O", 0.85, 0.3176, 0.7706], ["O", 0.8581, 0.0251, 0.4725], ["N", 0.5939, 0.9269, 0.4806], ["O", 0.1246, 0.9062, 0.8074], ["O", 0.5773, 0.1443, 0.8729], ["O", 0.5762, 0.2942, 0.5878], ["O", 0.8765, 0.3364, 0.976], ["O", 0.2722, 0.7288, 0.8274], ["O", 0.425, 0.2791, 0.6571], ["O", 0.4066, 0.0303, 0.4712], ["O", 0.5553, 0.5728, 0.724], ["O", 0.3203, 0.6076, 0.5953], ["Ta", 0.1199, 0.0459, 0.5143], ["Ta", 0.3279, 0.3892, 0.6818], ["O", 0.5132, 0.4206, 0.8093], ["O", 0.6991, 0.2689, 0.9194], ["Ta", 0.6394, 0.9968, 0.5783], ["Ta", 0.3009, 0.3777, 0.9037], ["Ta", 0.8937, 0.1457, 0.7584], ["O", 0.7564, 0.0817, 0.7678], ["O", 0.387, 0.3442, 0.7351], ["Ta", 0.5097, 0.6554, 0.6765], ["N", 0.7434, 0.5128, 0.7924], ["O", 0.7052, 0.6804, 0.5433], ["Ta", 0.7027, 0.614, 0.7455], ["Ta", 0.6364, 0.7707, 0.4991], ["O", 0.9836, 0.5238, 0.7578], ["O", 0.4934, 0.9806, 0.5576], ["O", 0.3292, 0.3769, 0.568], ["O", 0.132, 0.6368, 0.9799], ["O", 0.4758, 0.0417, 0.9319], ["Ta", 0.492, 0.9777, 0.7591], ["Ta", 0.3806, 0.4458, 0.5142], ["O", 0.2649, 0.525, 0.8791], ["O", 0.3973, 0.5221, 0.676], ["O", 0.5548, 0.8201, 0.6725], ["N", 0.7556, 0.9531, 0.5389], ["O", 0.9369, 0.7836, 0.9685], ["Ta", 0.9909, 0.7085, 0.6032], ["O", 0.333, 0.8076, 0.4823], ["O", 0.3673, 0.8724, 0.7725], ["O", 0.8871, 0.5762, 0.5883], ["Ta", 0.564, 0.2136, 0.635], ["O", 0.6209, 0.1413, 0.9816], ["Ta", 0.1343, 0.3573, 0.5159], ["Ta", 0.9113, 0.4403, 0.804], ["Ta", 0.5538, 0.1898, 0.9293], ["O", 0.0874, 0.3955, 0.568], ["O", 0.0278, 0.4051, 0.4803], ["Ta", 0.4329, 0.1147, 0.8529], ["Ta", 0.2233, 0.8116, 0.7755], ["Ta", 0.3342, 0.6669, 0.8704], ["O", 0.955, 0.7794, 0.5544], ["O", 0.5018, 0.7741, 0.5332], ["O", 0.8768, 0.9122, 0.8052], ["O", 0.4259, 0.8189, 0.6069], ["O", 0.477, 0.2874, 0.9643], ["O", 0.1145, 0.6353, 0.4605], ["Ta", 0.076, 0.0974, 0.9309], ["O", 0.3562, 0.74, 0.6795], ["Ta", 0.0028, 0.9821, 0.8317]]}, "definitions": "The barrier for holes is the channel's valence edge less the insulator's, and that for electrons is the insulator's conduction edge less the channel's. By our own rule, the glass's valence edge passes over one filled level for every 20 anions, which in oxides usually puts it 0.2 to 0.7 eV under the highest, and with nitrogen can put it further. Its conduction edge passes over up to as many empty levels that are spread over fewer than ten atoms.", "run_times": ["r²SCAN and HSE06 on the channel's crystal in our DFT code (8 atoms): 322 s on 16 vCPUs (Intel Xeon).", "melt, quench and vibrations of the glass with PET-MAD, 6 runs (98 atoms): 808 to 2,066 s each on 4 vCPUs (AMD EPYC, Intel Xeon).", "r²SCAN relaxation of the glass in our DFT code, 6 runs (98 atoms): 106 to 384 s each on 16 vCPUs (AMD EPYC).", "levels of the glass in our DFT code, once with HSE06 and twice with dielectric-dependent PBE0, 6 runs (98 atoms): 179 to 394 s each on 16 vCPUs (AMD EPYC).", "melt and quench of the insulator on the channel with PET-MAD, 10 runs (238 atoms): 476 to 2,633 s each on 16 vCPUs (AMD EPYC, Intel Xeon).", "r²SCAN relaxation of the stack in our DFT code, 10 runs (238 atoms): 309 to 693 s each on 16 vCPUs (AMD EPYC, Intel Xeon)."]}